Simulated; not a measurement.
{"series": "A free film of polar orthorhombic (Pca2₁) Hf0.5Zr0.5O2 with (111) faces, at its crystal's own lattice, with 4 × (O replaced by 2 F) on each face of the cell", "what_changes": "the thickness", "about": "These values are gathered from the members' own records, and the series may have further members that aren't given here. A pair of members is compared in the methods that have both. The methods disagree on it if two put it in opposite orders, each by more than any stated margin, and it's otherwise too close to tell if one is within that margin. Signs are counted likewise. A percentage is null where the mean size is within the margin. Agreement between methods doesn't show that they're right.", "quantities": [{"quantity": "the film's energy over the compound's usual crystal, against free HF and H2O at 0 K, in meV per cation", "methods_and_checks": ["Single points, in VASP unless another code is named, on r²SCAN+rVV10 structures that the learned potential PET-MAD searched, at 0 K with static nuclei. One-shot HSE06 is HSE06's energy and levels on r²SCAN+rVV10's orbitals, without self-consistency. It hasn't been checked against measurements. A search with twice the effort, from another seed, found a lower form, by over 0.02 J/m², in 3 of 34 films with an ending or moved ions that keep their phase. The largest gain was 0.09 J/m², or 8% of their mean surface energy. The records give the forms so found, but a film with no such start may have missed as much."], "members": [{"member": "2 layers", "note": "Its faces have over 11 μC/cm² of uncancelled charge. It was cut through a plane of cations, which left at least one face grooved or stepped, with its outer plane only partly filled. Its layers here are equal groups of cations in order of their heights as cut, and one may span two planes. It's so thin that our marks say little about its phase. It lies on another cut of the crystal than the one that breaks the fewest bonds, on which it ended higher or left its phase. Like films may lie on either cut, and a difference between them can be mainly due to that. The bare film that its change counts from lies on another cut of the crystal, so that change includes rearranging the film from one cut to the other. Its polar shift is only rough, and can be off by up to 40% of the crystal's. It's taken from its middle cations' bonded anions alone, as the film is too thin or too rearranged for their whole cages.", "r²SCAN+rVV10": -727.5, "r²SCAN": -837.5, "PBEsol": -678.9, "LDA": -752.7, "one-shot HSE06": -756.3, "HSE06": -760.5}, {"member": "3 layers", "note": "A film that we count as having left this phase is 0.04 J/m² lower in r²SCAN+rVV10. Its faces have over 11 μC/cm² of uncancelled charge. It may be partway to the tetragonal (P4₂/nmc) phase, whose crystal, turned and evenly strained, fits its middle better than its own does: the atoms are a root-mean-square 0.26 Å off, against 0.28. It was cut through a plane of cations, which left at least one face grooved or stepped, with its outer plane only partly filled. Its layers here are equal groups of cations in order of their heights as cut, and one may span two planes. It's so thin that our marks say little about its phase. It lies on another cut of the crystal than the one that breaks the fewest bonds, on which it ended higher or left its phase. Like films may lie on either cut, and a difference between them can be mainly due to that. The bare film that its change counts from lies on another cut of the crystal, so that change includes rearranging the film from one cut to the other.", "r²SCAN+rVV10": -455.3, "r²SCAN": -527.9, "PBEsol": -421.2, "LDA": -477.1, "one-shot HSE06": -468.7, "HSE06": -471.9}, {"member": "5 layers", "note": "Its faces have over 11 μC/cm² of uncancelled charge.", "r²SCAN+rVV10": -247.2, "r²SCAN": -282.2, "PBEsol": -208.9, "LDA": -254.3, "one-shot HSE06": -226.2}, {"member": "8 layers", "note": "Its faces have over 11 μC/cm² of uncancelled charge.", "r²SCAN+rVV10": -123.7, "r²SCAN": -141.1, "PBEsol": -94.4, "LDA": -126.2, "one-shot HSE06": -102.8}], "agreement": {"margin": 3.0, "all methods": {"on_each_member's_sign": {"agree": 4, "disagree": 0}, "on_each_pair's_order": {"agree": 6, "disagree": 0}}, "r²SCAN against r²SCAN+rVV10": {"on_each_member's_sign": {"agree": 4, "disagree": 0}, "on_each_pair's_order": {"agree": 6, "disagree": 0}, "mean_difference": -58.7, "mean_absolute_difference_as_percent_of_the_mean_size": 15.1, "mean_absolute_difference_in_changes_between_members_as_percent_of_their_mean_size": 15.6}, "PBEsol against r²SCAN+rVV10": {"on_each_member's_sign": {"agree": 4, "disagree": 0}, "on_each_pair's_order": {"agree": 6, "disagree": 0}, "mean_difference": 37.6, "mean_absolute_difference_as_percent_of_the_mean_size": 9.7, "mean_absolute_difference_in_changes_between_members_as_percent_of_their_mean_size": 3.1}, "LDA against r²SCAN+rVV10": {"on_each_member's_sign": {"agree": 4, "disagree": 0}, "on_each_pair's_order": {"agree": 6, "disagree": 0}, "mean_difference": -14.2, "mean_absolute_difference_as_percent_of_the_mean_size": 3.6, "mean_absolute_difference_in_changes_between_members_as_percent_of_their_mean_size": 4.1}, "one-shot HSE06 against r²SCAN+rVV10": {"on_each_member's_sign": {"agree": 4, "disagree": 0}, "on_each_pair's_order": {"agree": 6, "disagree": 0}, "mean_difference": -0.075, "mean_absolute_difference_as_percent_of_the_mean_size": 5.4, "mean_absolute_difference_in_changes_between_members_as_percent_of_their_mean_size": 9.1}, "HSE06 against r²SCAN+rVV10": {"on_each_member's_sign": {"agree": 2, "disagree": 0}, "on_each_pair's_order": {"agree": 1, "disagree": 0}, "mean_difference": -24.8, "mean_absolute_difference_as_percent_of_the_mean_size": 4.2, "mean_absolute_difference_in_changes_between_members_as_percent_of_their_mean_size": 6.0}}}, {"quantity": "the film's gap, in eV", "methods_and_checks": ["Single points, in VASP unless another code is named, on r²SCAN+rVV10 structures that the learned potential PET-MAD searched, at 0 K with static nuclei. One-shot HSE06 is HSE06's energy and levels on r²SCAN+rVV10's orbitals, without self-consistency. The crystals' ionisation energies in HSE06, one-shot or self-consistent, against 9 from photoemission on oxides and GaN: 7% off on average (our mark is 10%), and 3 are too large in size; the changes between them are 71% off (mark 50%), and 24 of 27 go the right way. This missed our marks. A search with twice the effort, from another seed, found a lower form, by over 0.02 J/m², in 3 of 34 films with an ending or moved ions that keep their phase. The largest gain was 0.09 J/m², or 8% of their mean surface energy. The records give the forms so found, but a film with no such start may have missed as much. One-shot gaps are wider than self-consistent ones by 10% in TiO2, 32% in CeO2, and within 5% of them in our other compounds that had both."], "members": [{"member": "2 layers", "note": "Its faces have over 11 μC/cm² of uncancelled charge. It was cut through a plane of cations, which left at least one face grooved or stepped, with its outer plane only partly filled. Its layers here are equal groups of cations in order of their heights as cut, and one may span two planes. It's so thin that our marks say little about its phase. It lies on another cut of the crystal than the one that breaks the fewest bonds, on which it ended higher or left its phase. Like films may lie on either cut, and a difference between them can be mainly due to that. The bare film that its change counts from lies on another cut of the crystal, so that change includes rearranging the film from one cut to the other. Its polar shift is only rough, and can be off by up to 40% of the crystal's. It's taken from its middle cations' bonded anions alone, as the film is too thin or too rearranged for their whole cages.", "r²SCAN+rVV10": 5.47, "one-shot HSE06": 6.77, "HSE06": 6.67}, {"member": "3 layers", "note": "A film that we count as having left this phase is 0.04 J/m² lower in r²SCAN+rVV10. Its faces have over 11 μC/cm² of uncancelled charge. It may be partway to the tetragonal (P4₂/nmc) phase, whose crystal, turned and evenly strained, fits its middle better than its own does: the atoms are a root-mean-square 0.26 Å off, against 0.28. It was cut through a plane of cations, which left at least one face grooved or stepped, with its outer plane only partly filled. Its layers here are equal groups of cations in order of their heights as cut, and one may span two planes. It's so thin that our marks say little about its phase. It lies on another cut of the crystal than the one that breaks the fewest bonds, on which it ended higher or left its phase. Like films may lie on either cut, and a difference between them can be mainly due to that. The bare film that its change counts from lies on another cut of the crystal, so that change includes rearranging the film from one cut to the other.", "r²SCAN+rVV10": 5.12, "one-shot HSE06": 6.37, "HSE06": 6.28}, {"member": "5 layers", "note": "Its faces have over 11 μC/cm² of uncancelled charge.", "r²SCAN+rVV10": 3.89, "one-shot HSE06": 5.18}, {"member": "8 layers", "note": "Its faces have over 11 μC/cm² of uncancelled charge.", "r²SCAN+rVV10": 2.68, "one-shot HSE06": 3.96}], "agreement": {"margin": 0.05, "all methods": {"on_each_member's_sign": {"agree": 4, "disagree": 0}, "on_each_pair's_order": {"agree": 6, "disagree": 0}}, "one-shot HSE06 against r²SCAN+rVV10": {"on_each_member's_sign": {"agree": 4, "disagree": 0}, "on_each_pair's_order": {"agree": 6, "disagree": 0}, "mean_difference": 1.28, "mean_absolute_difference_as_percent_of_the_mean_size": 29.8, "mean_absolute_difference_in_changes_between_members_as_percent_of_their_mean_size": 1.7}, "HSE06 against r²SCAN+rVV10": {"on_each_member's_sign": {"agree": 2, "disagree": 0}, "on_each_pair's_order": {"agree": 1, "disagree": 0}, "mean_difference": 1.18, "mean_absolute_difference_as_percent_of_the_mean_size": 22.3, "mean_absolute_difference_in_changes_between_members_as_percent_of_their_mean_size": 11.4}}}, {"quantity": "the energy of the change from the bare film, against free HF and H2O at 0 K, in eV for each (O replaced by 2 F)", "methods_and_checks": ["Single points, in VASP unless another code is named, on r²SCAN+rVV10 structures that the learned potential PET-MAD searched, at 0 K with static nuclei. One-shot HSE06 is HSE06's energy and levels on r²SCAN+rVV10's orbitals, without self-consistency. It hasn't been checked against measurements. A search with twice the effort, from another seed, found a lower form, by over 0.02 J/m², in 3 of 34 films with an ending or moved ions that keep their phase. The largest gain was 0.09 J/m², or 8% of their mean surface energy. The records give the forms so found, but a film with no such start may have missed as much."], "members": [{"member": "2 layers", "note": "Its faces have over 11 μC/cm² of uncancelled charge. It was cut through a plane of cations, which left at least one face grooved or stepped, with its outer plane only partly filled. Its layers here are equal groups of cations in order of their heights as cut, and one may span two planes. It's so thin that our marks say little about its phase. It lies on another cut of the crystal than the one that breaks the fewest bonds, on which it ended higher or left its phase. Like films may lie on either cut, and a difference between them can be mainly due to that. The bare film that its change counts from lies on another cut of the crystal, so that change includes rearranging the film from one cut to the other. Its polar shift is only rough, and can be off by up to 40% of the crystal's. It's taken from its middle cations' bonded anions alone, as the film is too thin or too rearranged for their whole cages.", "r²SCAN+rVV10": -1.85, "r²SCAN": -1.813, "PBEsol": -1.61, "LDA": -1.84, "one-shot HSE06": -1.664, "HSE06": -1.667}, {"member": "3 layers", "note": "A film that we count as having left this phase is 0.04 J/m² lower in r²SCAN+rVV10. Its faces have over 11 μC/cm² of uncancelled charge. It may be partway to the tetragonal (P4₂/nmc) phase, whose crystal, turned and evenly strained, fits its middle better than its own does: the atoms are a root-mean-square 0.26 Å off, against 0.28. It was cut through a plane of cations, which left at least one face grooved or stepped, with its outer plane only partly filled. Its layers here are equal groups of cations in order of their heights as cut, and one may span two planes. It's so thin that our marks say little about its phase. It lies on another cut of the crystal than the one that breaks the fewest bonds, on which it ended higher or left its phase. Like films may lie on either cut, and a difference between them can be mainly due to that. The bare film that its change counts from lies on another cut of the crystal, so that change includes rearranging the film from one cut to the other.", "r²SCAN+rVV10": -1.869, "r²SCAN": -1.832, "PBEsol": -1.624, "LDA": -1.855, "one-shot HSE06": -1.678, "HSE06": -1.681}, {"member": "5 layers", "note": "Its faces have over 11 μC/cm² of uncancelled charge.", "r²SCAN+rVV10": -1.892, "r²SCAN": -1.843, "PBEsol": -1.617, "LDA": -1.87, "one-shot HSE06": -1.648}, {"member": "8 layers", "note": "Its faces have over 11 μC/cm² of uncancelled charge.", "r²SCAN+rVV10": -1.894, "r²SCAN": -1.845, "PBEsol": -1.618, "LDA": -1.871, "one-shot HSE06": -1.649}], "agreement": {"margin": 0.03, "all methods": {"on_each_member's_sign": {"agree": 4, "disagree": 0}, "on_each_pair's_order": {"agree": 0, "disagree": 0, "too_close_to_tell": 6}}, "r²SCAN against r²SCAN+rVV10": {"on_each_member's_sign": {"agree": 4, "disagree": 0}, "on_each_pair's_order": {"agree": 1, "disagree": 0, "too_close_to_tell": 5}, "mean_difference": 0.043, "mean_absolute_difference_as_percent_of_the_mean_size": 2.3, "mean_absolute_difference_in_changes_between_members_as_percent_of_their_mean_size": null}, "PBEsol against r²SCAN+rVV10": {"on_each_member's_sign": {"agree": 4, "disagree": 0}, "on_each_pair's_order": {"agree": 0, "disagree": 0, "too_close_to_tell": 6}, "mean_difference": 0.259, "mean_absolute_difference_as_percent_of_the_mean_size": 13.8, "mean_absolute_difference_in_changes_between_members_as_percent_of_their_mean_size": null}, "LDA against r²SCAN+rVV10": {"on_each_member's_sign": {"agree": 4, "disagree": 0}, "on_each_pair's_order": {"agree": 1, "disagree": 0, "too_close_to_tell": 5}, "mean_difference": 0.0172, "mean_absolute_difference_as_percent_of_the_mean_size": 0.9, "mean_absolute_difference_in_changes_between_members_as_percent_of_their_mean_size": null}, "one-shot HSE06 against r²SCAN+rVV10": {"on_each_member's_sign": {"agree": 4, "disagree": 0}, "on_each_pair's_order": {"agree": 0, "disagree": 0, "too_close_to_tell": 6}, "mean_difference": 0.217, "mean_absolute_difference_as_percent_of_the_mean_size": 11.5, "mean_absolute_difference_in_changes_between_members_as_percent_of_their_mean_size": null}, "HSE06 against r²SCAN+rVV10": {"on_each_member's_sign": {"agree": 2, "disagree": 0}, "on_each_pair's_order": {"agree": 0, "disagree": 0, "too_close_to_tell": 1}, "mean_difference": 0.185, "mean_absolute_difference_as_percent_of_the_mean_size": 10.0, "mean_absolute_difference_in_changes_between_members_as_percent_of_their_mean_size": null}}}, {"quantity": "the vacuum's level beside the polarisation's negative face, over that beside its positive one, in eV", "methods_and_checks": ["Single points, in VASP unless another code is named, on r²SCAN+rVV10 structures that the learned potential PET-MAD searched, at 0 K with static nuclei. One-shot HSE06 is HSE06's energy and levels on r²SCAN+rVV10's orbitals, without self-consistency. It hasn't been checked against measurements. A search with twice the effort, from another seed, found a lower form, by over 0.02 J/m², in 3 of 34 films with an ending or moved ions that keep their phase. The largest gain was 0.09 J/m², or 8% of their mean surface energy. The records give the forms so found, but a film with no such start may have missed as much."], "members": [{"member": "2 layers", "note": "Its faces have over 11 μC/cm² of uncancelled charge. It was cut through a plane of cations, which left at least one face grooved or stepped, with its outer plane only partly filled. Its layers here are equal groups of cations in order of their heights as cut, and one may span two planes. It's so thin that our marks say little about its phase. It lies on another cut of the crystal than the one that breaks the fewest bonds, on which it ended higher or left its phase. Like films may lie on either cut, and a difference between them can be mainly due to that. The bare film that its change counts from lies on another cut of the crystal, so that change includes rearranging the film from one cut to the other. Its polar shift is only rough, and can be off by up to 40% of the crystal's. It's taken from its middle cations' bonded anions alone, as the film is too thin or too rearranged for their whole cages.", "r²SCAN+rVV10": 0.11, "r²SCAN": 0.11, "PBEsol": 0.1, "LDA": 0.1}, {"member": "3 layers", "note": "A film that we count as having left this phase is 0.04 J/m² lower in r²SCAN+rVV10. Its faces have over 11 μC/cm² of uncancelled charge. It may be partway to the tetragonal (P4₂/nmc) phase, whose crystal, turned and evenly strained, fits its middle better than its own does: the atoms are a root-mean-square 0.26 Å off, against 0.28. It was cut through a plane of cations, which left at least one face grooved or stepped, with its outer plane only partly filled. Its layers here are equal groups of cations in order of their heights as cut, and one may span two planes. It's so thin that our marks say little about its phase. It lies on another cut of the crystal than the one that breaks the fewest bonds, on which it ended higher or left its phase. Like films may lie on either cut, and a difference between them can be mainly due to that. The bare film that its change counts from lies on another cut of the crystal, so that change includes rearranging the film from one cut to the other.", "r²SCAN+rVV10": 0.2, "r²SCAN": 0.21, "PBEsol": 0.18, "LDA": 0.18}, {"member": "5 layers", "note": "Its faces have over 11 μC/cm² of uncancelled charge.", "r²SCAN+rVV10": 0.5, "r²SCAN": 0.5, "PBEsol": 0.46, "LDA": 0.45}, {"member": "8 layers", "note": "Its faces have over 11 μC/cm² of uncancelled charge.", "r²SCAN+rVV10": 1.71, "r²SCAN": 1.71, "PBEsol": 1.56, "LDA": 1.55}], "agreement": {"margin": 0.05, "all methods": {"on_each_member's_sign": {"agree": 4, "disagree": 0}, "on_each_pair's_order": {"agree": 6, "disagree": 0}}, "r²SCAN against r²SCAN+rVV10": {"on_each_member's_sign": {"agree": 4, "disagree": 0}, "on_each_pair's_order": {"agree": 6, "disagree": 0}, "mean_difference": 0.0025, "mean_absolute_difference_as_percent_of_the_mean_size": 0.4, "mean_absolute_difference_in_changes_between_members_as_percent_of_their_mean_size": 0.6}, "PBEsol against r²SCAN+rVV10": {"on_each_member's_sign": {"agree": 4, "disagree": 0}, "on_each_pair's_order": {"agree": 6, "disagree": 0}, "mean_difference": -0.055, "mean_absolute_difference_as_percent_of_the_mean_size": 8.7, "mean_absolute_difference_in_changes_between_members_as_percent_of_their_mean_size": 8.6}, "LDA against r²SCAN+rVV10": {"on_each_member's_sign": {"agree": 4, "disagree": 0}, "on_each_pair's_order": {"agree": 6, "disagree": 0}, "mean_difference": -0.06, "mean_absolute_difference_as_percent_of_the_mean_size": 9.5, "mean_absolute_difference_in_changes_between_members_as_percent_of_their_mean_size": 9.4}}}, {"quantity": "the polar shift in the film's middle, as a percentage of the crystal's", "methods_and_checks": ["Single points, in VASP unless another code is named, on r²SCAN+rVV10 structures that the learned potential PET-MAD searched, at 0 K with static nuclei. One-shot HSE06 is HSE06's energy and levels on r²SCAN+rVV10's orbitals, without self-consistency. It hasn't been checked against measurements. A search with twice the effort, from another seed, found a lower form, by over 0.02 J/m², in 3 of 34 films with an ending or moved ions that keep their phase. The largest gain was 0.09 J/m², or 8% of their mean surface energy. The records give the forms so found, but a film with no such start may have missed as much."], "members": [{"member": "2 layers", "note": "Its faces have over 11 μC/cm² of uncancelled charge. It was cut through a plane of cations, which left at least one face grooved or stepped, with its outer plane only partly filled. Its layers here are equal groups of cations in order of their heights as cut, and one may span two planes. It's so thin that our marks say little about its phase. It lies on another cut of the crystal than the one that breaks the fewest bonds, on which it ended higher or left its phase. Like films may lie on either cut, and a difference between them can be mainly due to that. The bare film that its change counts from lies on another cut of the crystal, so that change includes rearranging the film from one cut to the other. Its polar shift is only rough, and can be off by up to 40% of the crystal's. It's taken from its middle cations' bonded anions alone, as the film is too thin or too rearranged for their whole cages."}, {"member": "3 layers", "note": "A film that we count as having left this phase is 0.04 J/m² lower in r²SCAN+rVV10. Its faces have over 11 μC/cm² of uncancelled charge. It may be partway to the tetragonal (P4₂/nmc) phase, whose crystal, turned and evenly strained, fits its middle better than its own does: the atoms are a root-mean-square 0.26 Å off, against 0.28. It was cut through a plane of cations, which left at least one face grooved or stepped, with its outer plane only partly filled. Its layers here are equal groups of cations in order of their heights as cut, and one may span two planes. It's so thin that our marks say little about its phase. It lies on another cut of the crystal than the one that breaks the fewest bonds, on which it ended higher or left its phase. Like films may lie on either cut, and a difference between them can be mainly due to that. The bare film that its change counts from lies on another cut of the crystal, so that change includes rearranging the film from one cut to the other.", "r²SCAN+rVV10": 46.0}, {"member": "5 layers", "note": "Its faces have over 11 μC/cm² of uncancelled charge.", "r²SCAN+rVV10": 81.0}, {"member": "8 layers", "note": "Its faces have over 11 μC/cm² of uncancelled charge.", "r²SCAN+rVV10": 77.0}]}]}